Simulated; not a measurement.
{"formula": "Sm2SCl4", "space_group": "C2/c", "property": "surface energy and band edges", "of": {"face": "(1 0 0)", "termination": "Cl, with Sm at 1.71 Å beneath it as cut"}, "method": {"name": "r²SCAN on a slab, with HSE06 for the band edges that are marked so", "program": "our DFT code", "known_error": "In our tests on ten faces, ionisation energies were on average 0.4 eV off in HSE06 and 0.8 in r²SCAN, and up to 1.1 and 1.7 too low (MgO), and seven faces' affinities 0.3 and 0.4 eV off on average, and up to 0.9 and 1.2; the surface energy is untested."}, "notes": ["The band edges are the crystal's own, and leave out the face's states in the gap.", "The cut breaks 8.8 Sm–Cl (2.96 Å) bonds per nm², for the two new faces together.", "The band edges leave out the 4f levels of Sm, which may really lie in the gap and set the ionisation energy or the affinity.", "The slab is bare and stoichiometric. A learned potential (PET-OMat) chose its cut and starting positions, from which r²SCAN relaxed it, with its middle held. A reconstruction may have been missed.", "The remaining notes are on the crystal's structure and ground state.", "Sm is calculated as trivalent, with its 4f electrons held in the core, so their moment and levels are left out. Its PAW file is pslibrary's, regenerated with an added f projector that was set by agreement with VASP.", "Sm's empty 4f level may really lie below the conduction band, and narrow the gap.", "The gap in r²SCAN is usually too narrow, unless a real 4f level lies inside it."], "structure": {"cell": {"a": 15.259, "b": 6.429, "c": 7.032, "beta": 98.06}, "sites": [["Sm", "8f", 0.1073, 0.2072, 0.0778], ["S", "4e", 0, 0.9347, 0.25], ["Cl", "8f", 0.0885, 0.3952, 0.4245], ["Cl", "8f", 0.2202, 0.0804, 0.8198]], "relaxed_in": "r²SCAN", "starting_structure": "a measured one from the Crystallography Open Database", "slab": {"atoms": 42, "thickness_A": 22.7, "surface_cell": {"a": 6.43, "b": 7.03, "gamma": 90.0}}}, "values": {"surface_energy_J_per_m2": 0.19, "ionisation_energy_eV": 7.83, "electron_affinity_eV": 3.91, "ionisation_energy_hse06_eV": 8.3, "electron_affinity_hse06_eV": 3.71, "gap_at_face_eV": 3.78, "filled_surface_states_above_valence_top_eV": 0.13, "tensile_surface_stress_averaged_over_directions_N_per_m": 0.9, "outer_atoms_move_out_from_slab_middle_A": {"Cl": 0.08}}, "ground_state": {"method": "r²SCAN", "program": "our DFT code", "energy_above_hull_meV_per_atom": 2, "magnetic_order_without_4f_moments": "none"}, "run_times": {"this_property": ["The learned potential PET-OMat, first guess at the structure, which DFT may not use (14 atoms): 10 s on 4 vCPUs (AMD EPYC).", "The learned potential PET-OMat, screening and relaxations of candidate slabs, 3 runs (at most 128 atoms): from 43 s (1 face) to 5.9 min (16 faces) on 16 vCPUs, summing to 8.1 min.", "Our DFT code, r²SCAN relaxation in a fixed cell, 8 runs (cell with vacuum): from 24 s (28 atoms, 9 k-points, 6 steps) to 69 s (84 atoms, 4 k-points, 6 steps) on 16 vCPUs (Intel Xeon), summing to 5.5 min.", "Our DFT code, r²SCAN single point, 6 runs: from 18 s (14 atoms, 48 k-points) to 52 s (28 atoms, 12 k-points, cell with vacuum) on 4 vCPUs (Intel Xeon), summing to 3.1 min.", "Our DFT code, r²SCAN single point, 9 runs (cell with vacuum): from 12 s (56 atoms, 4 k-points) to 2.5 min (84 atoms, 6 k-points) on 16 vCPUs, summing to 5.0 min.", "Our DFT code, r²SCAN single point with band energies, 4 runs (cell with vacuum): from 32 s (42 atoms, 9 k-points, bands at 20 k-points) to 2.2 min (84 atoms, 6 k-points, bands at 14 k-points) on 16 vCPUs (Intel Xeon), summing to 5.3 min.", "Our DFT code, r²SCAN single point with band energies, 2 runs (14 atoms, bands at 1 k-point): 15 s (18 k-points) and 19 s (30 k-points) on 4 vCPUs (Intel Xeon).", "Our DFT code, HSE06 single point with band energies (14 atoms, 18 k-points, bands at 6 k-points): 2.9 min on 16 vCPUs (Intel Xeon).", "Our DFT code, HSE06 single point, 2 runs (28 atoms, 4 k-points, cell with vacuum): 5.8 to 7.7 min each on 16 vCPUs (Intel Xeon).", "Our DFT code, HSE06 single point, 2 runs (56 atoms, 4 k-points, cell with vacuum): 34 to 44 min each on 32 vCPUs (Intel Xeon).", "Together these used 53 vCPU-hours.", "These runs were for 4 cuts of its faces together."]}}